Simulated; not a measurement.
{"formula": "Ac4Cu3MnO12", "space_group": "Im-3m", "property": "band gap", "method": {"name": "HSE06, without phonons or spin–orbit coupling", "program": "dft", "known_error": "In our tests HSE06 left no gap in two magnets that are measured to have one of about 1 eV or more."}, "notes": ["The calculation keeps the crystal's symmetry, so it could miss a gap that needs orbitals or charges to order, or atoms to pair.", "The remaining notes are on the crystal's structure and ground state.", "r²SCAN binds monovalent Cu in oxides too weakly against divalent Cu and the metal, by about 0.1 eV for each Cu atom in our test against measurement. So it makes Cu₂O unstable against CuO and Cu, though the real one is stable.", "r²SCAN+U can choose the wrong magnetic order, or give one to a crystal that really has none."], "caution": "The crystal's structure or ground state is in some doubt; see the notes after the results.", "values": {"band_gap_eV": 0.0, "sizes_of_the_largest_moments_within_atomic_spheres_μB": {"Mn": 2.86, "Cu": 0.92, "O": 0.12}}, "structure": {"cell": {"a": 7.846}, "sites": [["Cu", "6b", 0, 0.5, 0.5], ["Mn", "2a", 0, 0, 0], ["Ac", "8c", 0.25, 0.25, 0.25], ["O", "12d", 0.25, 0, 0.5], ["O", "12e", 0.2433, 0, 0]], "relaxed_in": "r²SCAN+U (U = 1.7 eV on Mn)", "starting_structure": "a calculated one from the Alexandria database"}, "ground_state": {"method": "r²SCAN+U", "program": "dft", "energy_above_hull_meV_per_atom": 5, "band_gap_eV": 0.0, "band_gap_with_spin_orbit_eV": 0.0, "magnetic_order": "antiferromagnetic"}, "notes_on_the_results": {"notes": ["The remaining notes are on the crystal's structure and ground state.", "The crystal comes out as a metal with its U, which suits insulators: a U favours moments, and an order of charges or orbitals that would open a gap can be missed."]}, "run_times": {"this_property": ["HSE06 single point with band energies, 2 runs (40 atoms, 3×3×3 k-mesh, bands at 3 k-points, spin-polarised): 1.8 to 2.2 min each on 32 vCPUs (Intel Xeon).", "PBEsol+U single point, 6 runs (40 atoms, 2×2×2 k-mesh, spin-polarised): 25 s to 1.9 min each on 4 vCPUs (Intel Xeon), summing to 8.0 min.", "PBEsol+U search for the lowest filling of the orbitals (40 atoms, 2×2×2 k-mesh, spin-polarised, light settings): 2.8 min on 16 vCPUs (Intel Xeon).", "Together these used 3.4 vCPU-hours."]}}